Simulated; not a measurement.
{"material": "amorphous Fe₆₅Si₃₅", "nominal_atomic_percent": {"Fe": 65.0, "Si": 35.0}, "how_its_cells_were_made": "The learned potential PET-OMat-S 1.0 cooled 4 melts of about 100 atoms (starting temperature 1700 K) at 18 K/ps, with its pressure corrected to DFT's, to 45% of their starting temperature, and then to 300 K in a few ps. VASP, in r²SCAN at one k-point, with collinear spin from a ferromagnetic start, then relaxed each glass's atoms and volume at 0 K. So fast a quench leaves more disorder than a real glass has, and the composition may really crystallise or unmix.", "cell": "Number 2 of 4. One cell's values scatter about the glass's.", "atoms_in_the_cell": {"Fe": 65, "Si": 35}, "structure": {"method": "A learned potential's quench, relaxed in r²SCAN by VASP.", "cubic_cell_side_angstrom": 10.556, "positions_angstrom": {"Fe": [[7.02, 6.9, 4.02], [2.36, 2.12, 2.22], [9.69, 0.48, 7.03], [7.22, 8.38, 2.07], [10.4, 2.54, 8.37], [0.29, 7.95, 4.23], [1.41, 4.14, 1.21], [1.19, 8.58, 1.87], [10.02, 2.81, 0.35], [4.4, 9.46, 9.52], [5.29, 10.39, 7.49], [3.01, 7.47, 8.96], [5.95, 10.06, 3.8], [4.65, 7.99, 7.29], [9.62, 5.53, 0.56], [3.99, 3.65, 8.65], [5.05, 4.96, 4.44], [8.23, 4.92, 6.17], [6.69, 8.9, 6.24], [2.68, 3.85, 5.45], [10.04, 0.41, 9.55], [5.85, 2.78, 10.33], [4.05, 9.77, 5.45], [9.97, 1.76, 2.6], [3.36, 4.47, 2.73], [4.39, 8.35, 2.8], [7.52, 6.56, 8.27], [1.43, 10.25, 5.75], [7.52, 5.69, 1.76], [6.04, 2.03, 7.77], [8.1, 2.11, 9.44], [0.65, 2.03, 5.89], [1.79, 2.17, 9.91], [2.1, 7.88, 6.21], [7.85, 3.03, 1.83], [1.86, 9.89, 9.88], [0.89, 6.04, 2.64], [4.52, 2.6, 3.98], [7.96, 9.56, 0.01], [0.79, 8.53, 8.26], [3.17, 6.39, 1.35], [5.52, 7.6, 0.25], [8.81, 8.63, 8.24], [3.54, 0.63, 0.63], [1.6, 5.78, 7.87], [3.31, 1.57, 6.78], [7.63, 0.62, 5.68], [5.51, 1.52, 1.88], [6.13, 6.04, 6.3], [2.97, 6.55, 3.87], [9.54, 9.73, 2.2], [1.07, 0.13, 3.32], [9.08, 4.57, 8.53], [6.71, 3.14, 5.6], [3.69, 0.12, 2.99], [6.66, 4.23, 8.21], [10.22, 6.67, 6.74], [10.55, 4.2, 6.42], [5.27, 5.17, 0.14], [1.2, 6.94, 0.0], [9.11, 2.91, 4.61], [9.56, 5.68, 4.33], [0.99, 3.72, 3.86], [6.14, 0.48, 9.95], [3.57, 5.94, 6.42]], "Si": [[7.01, 1.78, 3.67], [8.3, 0.99, 0.99], [5.29, 6.28, 2.42], [9.74, 0.44, 4.61], [2.85, 5.23, 9.9], [4.98, 5.95, 8.48], [4.06, 1.31, 9.03], [3.25, 8.58, 0.7], [8.45, 2.66, 7.07], [5.37, 1.15, 5.56], [2.43, 8.88, 3.99], [2.97, 9.64, 7.63], [0.91, 0.61, 1.04], [9.95, 6.68, 9.04], [2.49, 1.59, 4.54], [1.26, 5.81, 5.24], [1.27, 0.74, 7.95], [3.67, 3.16, 0.55], [0.58, 4.46, 9.6], [1.92, 3.32, 7.66], [4.88, 7.56, 4.96], [7.44, 4.51, 3.87], [4.78, 3.8, 6.51], [5.51, 9.81, 1.32], [6.48, 8.67, 8.78], [8.25, 7.28, 5.94], [7.66, 4.35, 10.39], [7.94, 7.22, 0.01], [7.68, 0.14, 8.13], [5.67, 3.83, 2.12], [10.11, 8.92, 6.23], [9.75, 4.18, 2.46], [8.13, 9.17, 4.18], [9.29, 7.28, 2.48], [10.22, 8.8, 10.48]]}}, "density": {"method": "The volume that VASP's r²SCAN gave after the learned potential's quench.", "known_error": "Against 31 measured amorphous metals it was 3% high on average, and its root-mean-square error in a change was 9%.", "g_per_cm3": 6.51}}